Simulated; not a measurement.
{"formula": "FrFeS2", "space_group": "C2/c", "property": "band gap", "method": {"name": "HSE06, without phonons or spin–orbit coupling, but for the values that name the coupling", "program": "dft", "known_error": "In our tests on 44 magnetic insulators of 3d metals, HSE06 missed the measured gap, mostly an edge of absorption, by 0.7 eV on average, and was usually too wide."}, "notes": ["HSE06 can open a false gap in a magnetic chalcogenide, pnictide or intermetallic compound of V, Cr, Fe, Co or Ni that is really a metal, or make a real gap far too wide: in one of our tests three times the measured one.", "Excitations within a partly filled d shell can absorb light far below this gap.", "That is with the moments along c, and is only an estimate, since a magnet's band edges may be other states in the two methods.", "Coordinates of k are in the reciprocal axes of the conventional cell.", "The remaining notes are on the crystal's structure and ground state.", "Nearly all the compounds of Fr from which the hull is built are copies of like elements' compounds, so a missing competing phase is likelier than usual.", "r²SCAN+rVV10 can choose the wrong magnetic order, or give one to a crystal that really has none."], "values": {"band_gap_eV": 2.58, "gap_type": "indirect", "valence_top_at": "zone-boundary point k = (0, 0, 0.5)", "conduction_bottom_at": "zone-boundary point k = (0, 1, 0)", "least_direct_gap_eV": 2.83, "least_direct_gap_at": "zone-boundary point k = (0, 0, 0.5)", "band_gap_with_spin_orbit_eV": 2.58}, "structure": {"cell": {"a": 7.545, "b": 12.352, "c": 5.511, "beta": 111.13}, "sites": [["Fr", "4e", 0, 0.147, 0.25], ["Fe", "4e", 0, 0.5013, 0.25], ["S", "8f", 0.1781, 0.4002, 0.0901]], "relaxed_in": "r²SCAN+rVV10", "starting_structure": "a guess, made by putting other elements into another crystal's structure, with its cell estimated from like compounds, by learned potentials and a fit to DFT's volumes"}, "ground_state": {"method": "r²SCAN+rVV10", "program": "dft", "energy_above_hull_meV_per_atom": 0, "band_gap_eV": 1.32, "band_gap_with_spin_orbit_eV": 1.32, "magnetic_order": "antiferromagnetic"}, "notes_on_the_results": {"notes": ["Spin–orbit coupling doesn't change the gap in r²SCAN+rVV10 on this structure, and so is taken not to change HSE06's."]}, "run_times": {"this_property": ["HSE06 single point with band energies (8 atoms, 30 k-points, bands at 5 k-points, spin-polarised): 40 s on 16 vCPUs (Intel Xeon)."]}}